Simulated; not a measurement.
{"formula": "RuB", "space_group": "P-6m2", "property": "lattice thermal conductivity", "of": {"temperature_K": 300}, "method": {"name": "the phonons' Boltzmann equation with three-phonon, four-phonon and isotope scattering but none by electrons, and wave-like tunnelling between branches, on forces from r²SCAN", "program": "The DFT code, phono3py 4.13 and FourPhonon 1.3, with our own scripts for the force constants", "known_error": "In our test on six metals, against the lattice's part in published calculations that have the electrons' scattering, three came within 15% and three were about 2 to 4 times too high, and four carbides and nitrides that we checked for their high values were 4 to 9 times too high."}, "notes": ["The conductivity is a mean over directions, for the perfect lattice as it is at 0 K, whether or not that survives to this temperature.", "The force constants were fitted to the forces in 86 randomly displaced supercells, without the long-range forces of Born charges, which need a gap.", "In r²SCAN the crystal has no gap, or one of under 0.1 eV. Heat that electrons carry, which is most of a good metal's, is left out, and so is their scattering of phonons. In our test, InAs, InSb and black phosphorus, whose calculated gaps are under 0.1 eV, came within 13% of their measured conductivities. Cu, TiC and θ-TaN came within 15% of the lattice's part in published calculations that have that scattering, but W was 4 times as high. Al was about 2 to 3.5 times as high as published even without it.", "The strongest bonds set the cubic forces' share, which says little of a loosely held atom.", "The carriers' medians are weighted by the heat that each mode carries, and that of the free path needn't be the product of the other two. These medians follow whichever modes still carry the heat, so more scattering can raise them.", "Branches are counted from the lowest at each wavevector.", "The phonons' mesh has 9,261 wavevectors, and a listed mode's share of the heat is that of all its equivalent wavevectors together. The modes nearest Γ also stand for the longer waves that the mesh misses, so their shares, and those of the lowest frequencies, depend on the mesh.", "The grains' walls are taken to scatter every phonon.", "The heat capacity and the diffusivity too are the vibrations' alone.", "The supercells' electrons are smeared by 0.2 eV, which weakens any anomaly that comes from the Fermi surface.", "Wavevectors q are in the reciprocal axes of the conventional cell."], "caution": "Some of these results are doubtful; see the notes after them.", "structure": {"cell": {"a": 2.857, "c": 2.845}, "sites": [["Ru", "1a", 0, 0, 0], ["B", "1d", "1/3", "2/3", 0.5]], "relaxed_in": "r²SCAN", "starting_structure": "a calculated one from the Materials Cloud three-dimensional crystals database, as copied in the data set Massive Atomic Diversity"}, "values": {"conductivity_W_per_m_K": 80, "conductivity_by_axis_W_per_m_K": {"a": 68, "b": 68, "c": 100}, "isotopically_pure_conductivity_W_per_m_K": 130, "conductivity_in_100_nm_grains_W_per_m_K": 43, "lattice_thermal_diffusivity_mm2_per_s": 26, "isochoric_heat_capacity_MJ_per_m3_K": 3.05, "heat_carriers": {"median_free_path_nm": 68, "median_speed_km_per_s": 3.7, "median_lifetime_ps": 18, "percent_of_heat_capacity_that_carries_half_the_heat": 6.6}, "frequency_below_which_heat_is_carried_cm-1": {"50%": 173, "90%": 240}, "percent_of_heat_by_frequency_cm-1": {"0 to 50": 9, "50 to 100": 10, "100 to 150": 17, "150 to 200": 34, "200 to 250": 22, "250 to 300": 6, "over 300": 2}, "percent_of_heat_by_branch": {"1": 31, "2": 37, "3": 31, "4": 0, "5": 1, "6": 1}, "modes_that_carry_the_most_heat": [{"branch": 3, "at": "q = (1/21, 0, 0)", "equivalent_wavevectors": 6, "frequency_cm-1": 50, "speed_km_per_s": 7.7, "lifetime_ps": 150, "percent_of_heat": 2.7}, {"branch": 3, "at": "q = (1/21, 0, 1/21)", "equivalent_wavevectors": 12, "frequency_cm-1": 66, "speed_km_per_s": 7.7, "lifetime_ps": 64, "percent_of_heat": 2.0}, {"branch": 1, "at": "q = (1/21, 0, 0)", "equivalent_wavevectors": 6, "frequency_cm-1": 28, "speed_km_per_s": 4.3, "lifetime_ps": 240, "percent_of_heat": 1.4}, {"branch": 3, "at": "q = (0, 0, 1/21)", "equivalent_wavevectors": 2, "frequency_cm-1": 49, "speed_km_per_s": 8.8, "lifetime_ps": 150, "percent_of_heat": 1.1}, {"branch": 2, "at": "q = (1/21, 0, 1/21)", "equivalent_wavevectors": 12, "frequency_cm-1": 42, "speed_km_per_s": 4.8, "lifetime_ps": 93, "percent_of_heat": 1.1}, {"branch": 3, "at": "q = (1/21, 0, 1/7)", "equivalent_wavevectors": 12, "frequency_cm-1": 148, "speed_km_per_s": 7.6, "lifetime_ps": 43, "percent_of_heat": 0.9}, {"branch": 3, "at": "q = (2/21, 1/21, 2/21)", "equivalent_wavevectors": 24, "frequency_cm-1": 147, "speed_km_per_s": 6.3, "lifetime_ps": 22, "percent_of_heat": 0.7}, {"branch": 3, "at": "q = (2/21, 1/21, 1/7)", "equivalent_wavevectors": 24, "frequency_cm-1": 175, "speed_km_per_s": 6.4, "lifetime_ps": 22, "percent_of_heat": 0.7}], "heat_capacity_weighted_anharmonic_linewidth_percent_of_frequency": 0.31, "cubic_forces_at_classical_thermal_displacements_percent_of_harmonic": 12, "four_phonon_percent_of_heat_carrying_phonons_scattering": 3, "tunnelling_percent_of_conductivity": 0}, "ground_state": {"method": "r²SCAN", "program": "dft", "energy_above_hull_meV_per_atom": 0, "magnetic_order": "none"}, "notes_on_the_results": {"notes": ["Its phonons live so long that scattering by electrons, which is left out, may well dominate. So the conductivity may be several times too high, and fall too fast with temperature.", "The conductivity would be 3% higher without four-phonon scattering, and 9% lower in the relaxation-time approximation.", "Our own correction for the longest sound waves, which phono3py's mesh samples poorly, gives 4% of the conductivity.", "A separate calculation of its harmonic spectrum, by frozen waves, found no imaginary mode at its own wavevectors."]}, "run_times": {"this_property": ["Drawing of randomly displaced supercells: 1 s on 4 vCPUs (Intel Xeon).", "r²SCAN single point, 84 runs: from 7 s (18 atoms, 108 k-points) to 47 s (30 atoms, 180 k-points) on 16 vCPUs, summing to 21 min.", "r²SCAN single point, 6 runs: from 24 s (16 atoms, 90 k-points) to 38 s (18 atoms, 90 k-points) on 4 vCPUs, summing to 3.1 min.", "phono3py and FourPhonon, phonon Boltzmann transport with three-phonon scattering and randomly sampled four-phonon processes, after a fit of force constants to given forces (2 atoms, 9,261 three-phonon q-points): 6.0 min on 16 vCPUs (Intel Xeon).", "Together these used 7.3 vCPU-hours."]}}